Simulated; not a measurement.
{"formula": "RuBi4Br2", "space_group": "C2/m", "property": "infrared spectrum", "method": {"name": "r²SCAN+rVV10, from the harmonic vibrations at Γ and the Born charges, with the response to a field in r²SCAN", "program": "dft", "known_error": "In our tests of r²SCAN on 200 measured infrared and Raman lines of 41 crystals, half of the frequencies were within 1.6% and nine in ten within 7%, soft ones worst, but no intensity was compared with a measurement."}, "notes": ["By symmetry, the optical modes are 13Ag + 8Bg, seen in Raman spectra alone; and 6Au + 12Bu, seen in infrared spectra alone.", "Only a few kinds of bond are examined in naming a mode's motion, so it may also stretch others.", "The lines are at their harmonic, transverse frequencies. Stability away from Γ wasn't calculated. Intensities are areas, averaged over directions and for a mole of the formula as it's written. A relative one has the largest as 100, and is null where symmetry forbids the line. Brackets give the direction of the field that is absorbed. Only the main shares of the kinetic energy are given.", "The remaining notes are on the crystal's structure and ground state.", "The ground state's two gaps alone don't show whether spin–orbit coupling has inverted the bands.", "Without spin–orbit coupling, the gap in r²SCAN+rVV10 of a compound of Pb, Bi or Po can be far wider than the real one, as it is in PbTe and Bi₂Te₃."], "caution": "Some of these results are doubtful; see the notes after them.", "structure": {"cell": {"a": 15.911, "b": 6.766, "c": 10.589, "beta": 129.49}, "sites": [["Ru", "4g", 0, 0.2092, 0], ["Bi", "4i", 0.0874, 0, 0.2843], ["Bi", "4i", 0.1723, 0, 0.0632], ["Bi", "4i", 0.3366, 0, 0.7788], ["Bi", "4i", 0.444, 0, 0.1377], ["Br", "4i", 0.1035, 0, 0.7274], ["Br", "4i", 0.3252, 0, 0.4288]], "relaxed_in": "r²SCAN+rVV10", "starting_structure": "a calculated one from the Materials Project"}, "values": {"infrared_active_lines": 18, "strongest_line_cm-1": 184, "its_intensity_km_per_mol": 672, "total_intensity_km_per_mol": 1346, "highest_polar_longitudinal_frequency_cm-1": 219, "lines": [{"frequency_cm-1": 28, "symmetry": "Ag", "relative_intensity": null, "raman_active": true, "kinetic_energy": "Bi 86%"}, {"frequency_cm-1": 35, "symmetry": "Bg", "relative_intensity": null, "raman_active": true, "kinetic_energy": "Br 98%"}, {"frequency_cm-1": 40, "symmetry": "Ag", "relative_intensity": null, "raman_active": true, "kinetic_energy": "Bi 80%, Br 20%"}, {"frequency_cm-1": 41, "symmetry": "Au (∥ b)", "relative_intensity": 2, "raman_active": false, "kinetic_energy": "Br 90%"}, {"frequency_cm-1": 45, "symmetry": "Bg", "relative_intensity": null, "raman_active": true, "kinetic_energy": "Br 94%"}, {"frequency_cm-1": 45, "symmetry": "Au (∥ b)", "relative_intensity": 4, "raman_active": false, "kinetic_energy": "Br 87%"}, {"frequency_cm-1": 54, "symmetry": "Bu (⊥ b)", "relative_intensity": 2, "raman_active": false, "kinetic_energy": "Bi 76%, Br 22%"}, {"frequency_cm-1": 57, "symmetry": "Bu (⊥ b)", "relative_intensity": 0, "raman_active": false, "kinetic_energy": "Bi 81%, Br 19%"}, {"frequency_cm-1": 57, "symmetry": "Au (∥ b)", "relative_intensity": 0, "raman_active": false, "kinetic_energy": "Bi 92%"}, {"frequency_cm-1": 58, "symmetry": "Bg", "relative_intensity": null, "raman_active": true, "kinetic_energy": "Bi 93%"}, {"frequency_cm-1": 58, "symmetry": "Bg", "relative_intensity": null, "raman_active": true, "kinetic_energy": "Bi 97%"}, {"frequency_cm-1": 66, "symmetry": "Au (∥ b)", "relative_intensity": 0, "raman_active": false, "kinetic_energy": "Bi 100%"}, {"frequency_cm-1": 72, "symmetry": "Ag", "relative_intensity": null, "raman_active": true, "kinetic_energy": "Bi 58%, Br 42%"}, {"frequency_cm-1": 73, "symmetry": "Bg", "relative_intensity": null, "raman_active": true, "kinetic_energy": "Bi 95%"}, {"frequency_cm-1": 74, "symmetry": "Bg", "relative_intensity": null, "raman_active": true, "kinetic_energy": "Bi 95%"}, {"frequency_cm-1": 75, "symmetry": "Bu (⊥ b)", "relative_intensity": 8, "raman_active": false, "kinetic_energy": "Br 46%, Bi 43%"}, {"frequency_cm-1": 77, "symmetry": "Bu (⊥ b)", "relative_intensity": 7, "raman_active": false, "kinetic_energy": "Br 54%, Bi 36%"}, {"frequency_cm-1": 78, "symmetry": "Ag", "relative_intensity": null, "raman_active": true, "kinetic_energy": "Bi 75%, Br 25%"}, {"frequency_cm-1": 86, "symmetry": "Ag", "relative_intensity": null, "raman_active": true, "kinetic_energy": "Br 54%, Bi 46%"}, {"frequency_cm-1": 93, "symmetry": "Au (∥ b)", "relative_intensity": 2, "raman_active": false, "kinetic_energy": "Bi 100%"}, {"frequency_cm-1": 95, "symmetry": "Ag", "relative_intensity": null, "raman_active": true, "kinetic_energy": "Bi 72%, Br 28%"}, {"frequency_cm-1": 101, "symmetry": "Bu (⊥ b)", "relative_intensity": 1, "raman_active": false, "kinetic_energy": "Bi 65%, Br 34%"}, {"frequency_cm-1": 105, "symmetry": "Bu (⊥ b)", "relative_intensity": 0, "raman_active": false, "kinetic_energy": "Bi 57%, Br 43%"}, {"frequency_cm-1": 107, "symmetry": "Ag", "relative_intensity": null, "raman_active": true, "kinetic_energy": "Br 68%, Bi 32%"}, {"frequency_cm-1": 116, "symmetry": "Ag", "relative_intensity": null, "raman_active": true, "kinetic_energy": "Bi 91%"}, {"frequency_cm-1": 117, "symmetry": "Bu (⊥ b)", "relative_intensity": 26, "raman_active": false, "kinetic_energy": "Br 63%, Bi 37%"}, {"frequency_cm-1": 117, "symmetry": "Ag", "relative_intensity": null, "raman_active": true, "kinetic_energy": "Bi 95%"}, {"frequency_cm-1": 122, "symmetry": "Bu (⊥ b)", "relative_intensity": 13, "raman_active": false, "kinetic_energy": "Bi 70%, Br 29%"}, {"frequency_cm-1": 124, "symmetry": "Bu (⊥ b)", "relative_intensity": 2, "raman_active": false, "kinetic_energy": "Bi 94%"}, {"frequency_cm-1": 125, "symmetry": "Ag", "relative_intensity": null, "raman_active": true, "kinetic_energy": "Br 77%, Bi 22%"}, {"frequency_cm-1": 133, "symmetry": "Bu (⊥ b)", "relative_intensity": 14, "raman_active": false, "kinetic_energy": "Br 51%, Bi 49%"}, {"frequency_cm-1": 140, "symmetry": "Ag", "relative_intensity": null, "raman_active": true, "kinetic_energy": "Bi 67%, Br 33%"}, {"frequency_cm-1": 146, "symmetry": "Ag", "relative_intensity": null, "raman_active": true, "kinetic_energy": "Bi 70%, Br 30%"}, {"frequency_cm-1": 183, "symmetry": "Bg", "relative_intensity": null, "raman_active": true, "kinetic_energy": "Ru 94%", "motion": "stretches Ru–Bi"}, {"frequency_cm-1": 184, "symmetry": "Au (∥ b)", "relative_intensity": 100, "raman_active": false, "kinetic_energy": "Ru 90%", "motion": "stretches Ru–Bi"}, {"frequency_cm-1": 184, "symmetry": "Bg", "relative_intensity": null, "raman_active": true, "kinetic_energy": "Ru 94%", "motion": "stretches Ru–Bi"}, {"frequency_cm-1": 201, "symmetry": "Bu (⊥ b)", "relative_intensity": 10, "raman_active": false, "kinetic_energy": "Ru 78%, Bi 20%", "motion": "stretches Ru–Bi"}, {"frequency_cm-1": 202, "symmetry": "Bu (⊥ b)", "relative_intensity": 8, "raman_active": false, "kinetic_energy": "Ru 78%, Bi 21%", "motion": "stretches Ru–Bi"}, {"frequency_cm-1": 278, "symmetry": "Ag", "relative_intensity": null, "raman_active": true, "kinetic_energy": "Ru 96%", "motion": "stretches Ru–Bi"}]}, "ground_state": {"method": "r²SCAN+rVV10", "program": "dft", "energy_above_hull_meV_per_atom": 0, "magnetic_order": "none"}, "notes_on_the_results": {"notes": ["The Born charges, as means over directions and each element's atoms, are −3.65 for Ru, 1.96 for Bi and −2.10 for Br. A line's dipole needn't follow from the mean Born charges, since their principal values run from −7.74 to −1.30 for Ru, from −0.17 to 3.43 for Bi and from −3.91 to −1.00 for Br.", "Spin–orbit coupling may invert the bands, and these values, which leave it out, could then be far off."]}, "run_times": {"this_property": ["r²SCAN+rVV10 finite-difference Γ-point phonons with their ground state (14 atoms, 96 k-points): 7.1 min on 16 vCPUs (Intel Xeon).", "r²SCAN DFPT permittivity and Born charges with their ground state (14 atoms, 96 k-points, further k-points of its own for the field's response): 5.0 min on 16 vCPUs (Intel Xeon).", "Together these used 3.2 vCPU-hours."]}}